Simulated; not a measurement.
{"material": "amorphous Y₆₂Sc₃₈ oxide", "family": "amorphous high-κ oxides", "design": {"base": "Y", "second": "Sc", "second_percent": 38, "third": null, "third_percent": 0, "fourth": null, "fourth_percent": 0, "nitrogen": 0}, "nominal_atomic_percent": {"O": 60.0, "Sc": 15.2, "Y": 24.8}, "method": "One cell of this glass, which learned potentials quenched from the melt and DFT then relaxed. One cell's values scatter about the glass's. Springs kept the hot anions from pairing. So fast a quench leaves more disorder than a real glass has, and the composition may really crystallise or unmix. VASP then calculated the cells in r²SCAN+rVV10 at one k-point, without spin. A cell counts as relaxed if no force is over 0.15 eV/Å. A learned potential proposes how the ions follow a strain or a field, and directions in which it slides are pinned. That can leave one cell's modulus a fifth too high. The moduli are Voigt's averages, an upper bound. Neighbours are counted within 1.32 times the cation's usual distance to its three nearest anions, and their means are over the cations. The mean bond length averages each kind of bond's median. The formation energy is from the elements' crystals and molecules, whose runs had their own cutoff and k-meshes, with no correction. The electrons' responses are plain r²SCAN's. The spectrum is of independent electrons on a finer mesh, with the empty bands raised by HSE06's shift. Tauc's line is fitted where α is 30,000 to 200,000 per cm, and no gap is given where it ends well below the cells' lowest transitions. The index is at 633 nm, from ε∞ in a finite field, with that spectrum's dispersion.", "check_against_measurements": {"summary": "Against measurements on dense films and bulk glasses of oxides and oxynitrides, this method's mean error, and its root-mean-square error in a change, were: density 1% low and 5% (45 cases); Young's modulus 18% low and 21% (29 cases); index 1% high and 3% (34 cases); dielectric constant κ 3% low and 37% (76 cases); Tauc gap 13% low and 23% (31 cases, and 1 with no value). Over amorphous materials of all sorts, they were 1% high and 2% for 50 bond lengths, and 1% high and 13% for 53 coordination numbers. No formation energy or thermal conductivity was compared.", "properties": {"density": {"bar": "met", "least_change_taken_as_resolved": "12%"}, "Young's modulus": {"bar": "missed, with an error in a change of 21% (23% among films), against a bar of 11% and 64% for predicting no change", "least_change_taken_as_resolved": "26%"}, "refractive index": {"bar": "missed, with an error in a change of 4.1% among films, against a bar of 3.5% and 19% for predicting no change", "least_change_taken_as_resolved": "7%"}, "dielectric constant κ": {"bar": "missed, with an error in a change of 37% (45% among films), against a bar of 15% and 90% for predicting no change", "least_change_taken_as_resolved": "57%"}, "Tauc gap": {"bar": "missed, with an error in a change of 23%, against a bar of 9% and 39% for predicting no change", "least_change_taken_as_resolved": "26%"}, "mean bond length": {"bar": "missed, with an error in a change of 2.7% among films, against a bar of 2% and 22% for predicting no change", "least_change_taken_as_resolved": "4%"}, "mean coordination number": {"bar": "missed, with an error in a change of 13% (15% among films), against a bar of 10% and 69% for predicting no change", "least_change_taken_as_resolved": "17%"}}}, "atoms_in_the_cell": {"O": 60, "Sc": 15, "Y": 25}, "density_g_per_cm3": 4.636, "youngs_modulus_gpa": 125.81, "mean_coordination": 6.075, "mean_bond_length_angstrom": 2.233, "formation_energy_ev_per_atom": -3.784, "bulk_modulus_gpa": 106.925, "shear_modulus_gpa": 48.244, "failures": [], "structure_from_the_learned_potential": {"cubic_cell_side_angstrom": 11.147, "positions_angstrom": {"O": [[2.743, 3.731, 10.29], [1.155, 6.904, 1.397], [1.657, 2.219, 4.243], [10.98, 3.129, 9.713], [2.08, 4.74, 7.668], [5.917, 7.124, 11.0], [3.519, 2.759, 6.142], [6.657, 2.358, 6.334], [1.405, 9.056, 7.103], [8.343, 7.106, 5.359], [9.119, 9.46, 9.367], [0.126, 9.27, 1.202], [5.116, 1.983, 9.473], [2.397, 8.227, 3.328], [0.998, 3.15, 1.416], [5.205, 4.529, 8.826], [2.719, 6.756, 10.031], [9.766, 1.303, 6.317], [8.211, 4.601, 7.295], [9.808, 9.521, 6.482], [2.124, 1.578, 8.785], [8.942, 6.523, 10.218], [4.619, 1.837, 3.786], [3.333, 4.72, 4.132], [6.615, 7.572, 8.27], [3.971, 1.999, 0.928], [6.185, 4.165, 0.55], [10.754, 3.95, 6.486], [3.945, 7.728, 7.332], [1.699, 10.583, 4.292], [6.098, 4.426, 3.153], [10.319, 7.844, 3.572], [6.358, 10.023, 9.649], [6.12, 5.619, 5.569], [7.469, 1.874, 3.784], [9.683, 0.496, 0.371], [1.424, 0.771, 6.489], [4.288, 10.535, 5.75], [0.782, 8.702, 9.625], [10.172, 10.577, 3.709], [8.35, 3.885, 9.854], [5.884, 7.422, 3.1], [1.626, 6.631, 5.47], [1.773, 10.886, 10.815], [7.113, 10.274, 6.41], [3.731, 10.257, 8.859], [10.143, 2.147, 3.672], [7.976, 6.296, 1.886], [4.233, 9.47, 0.845], [3.233, 5.136, 1.562], [10.296, 5.127, 0.907], [10.94, 0.102, 8.747], [0.586, 4.994, 3.658], [9.064, 4.789, 4.064], [7.243, 10.299, 3.484], [8.089, 9.031, 0.687], [6.658, 0.453, 0.969], [8.657, 2.945, 1.336], [10.688, 6.742, 7.563], [8.154, 1.28, 9.315]], "Sc": [[2.978, 0.973, 5.193], [10.43, 3.85, 2.566], [9.346, 2.334, 10.642], [7.327, 5.997, 3.822], [7.3, 6.318, 6.852], [0.131, 0.802, 4.783], [2.133, 6.262, 3.215], [1.85, 10.673, 8.38], [8.218, 4.925, 0.458], [0.595, 9.291, 3.135], [10.647, 8.692, 8.022], [4.62, 3.412, 10.774], [10.899, 10.231, 10.586], [7.597, 7.991, 10.074], [7.854, 10.817, 10.697]], "Y": [[5.157, 3.789, 5.042], [0.189, 2.069, 7.727], [2.791, 8.815, 5.402], [6.253, 2.452, 2.088], [8.869, 0.72, 2.519], [6.186, 9.168, 1.855], [2.242, 8.578, 0.257], [1.602, 1.905, 10.851], [6.183, 0.495, 4.964], [4.775, 6.6, 9.201], [8.765, 3.04, 5.368], [9.861, 4.991, 8.647], [5.302, 5.934, 1.648], [4.584, 0.017, 10.652], [5.359, 9.487, 7.643], [2.864, 3.074, 2.639], [8.76, 11.021, 7.655], [6.877, 3.005, 8.457], [10.473, 6.213, 5.175], [9.948, 7.324, 1.358], [3.446, 3.162, 8.213], [8.689, 9.179, 4.733], [1.897, 6.916, 7.83], [1.736, 4.193, 5.551], [1.435, 5.159, 0.19]]}}, "structure_relaxed_by_dft": {"cubic_cell_side_angstrom": 11.137, "positions_angstrom": {"O": [[2.729, 3.702, 10.291], [1.14, 6.882, 1.388], [1.648, 2.203, 4.24], [10.976, 3.135, 9.709], [2.008, 4.707, 7.694], [5.946, 7.144, 11.016], [3.497, 2.761, 6.146], [6.642, 2.346, 6.335], [1.406, 9.04, 7.098], [8.332, 7.089, 5.362], [9.123, 9.471, 9.347], [0.136, 9.264, 1.205], [5.119, 1.987, 9.482], [2.38, 8.211, 3.317], [0.985, 3.144, 1.416], [5.197, 4.544, 8.826], [2.728, 6.735, 10.027], [9.759, 1.314, 6.322], [8.209, 4.6, 7.278], [9.81, 9.532, 6.467], [2.141, 1.571, 8.782], [8.938, 6.533, 10.205], [4.599, 1.828, 3.792], [3.33, 4.708, 4.115], [6.61, 7.578, 8.266], [3.979, 1.988, 0.93], [6.168, 4.196, 0.545], [10.736, 3.946, 6.453], [3.945, 7.703, 7.333], [1.701, 10.571, 4.308], [6.093, 4.434, 3.146], [10.32, 7.829, 3.573], [6.372, 10.029, 9.628], [6.119, 5.587, 5.57], [7.458, 1.877, 3.783], [9.701, 0.519, 0.363], [1.425, 0.766, 6.497], [4.282, 10.519, 5.755], [0.762, 8.653, 9.624], [10.162, 10.564, 3.715], [8.342, 3.901, 9.836], [5.892, 7.426, 3.121], [1.635, 6.604, 5.475], [1.783, 10.848, 10.785], [7.116, 10.255, 6.387], [3.736, 10.23, 8.856], [10.133, 2.141, 3.669], [7.966, 6.319, 1.883], [4.244, 9.44, 0.834], [3.23, 5.118, 1.551], [10.263, 5.105, 0.885], [10.952, 0.105, 8.744], [0.578, 4.98, 3.651], [9.05, 4.782, 4.039], [7.249, 10.291, 3.464], [8.118, 9.052, 0.673], [6.657, 0.457, 0.967], [8.609, 2.951, 1.34], [10.669, 6.738, 7.535], [8.166, 1.302, 9.305]], "Sc": [[2.979, 0.963, 5.187], [10.4, 3.844, 2.567], [9.337, 2.363, 10.646], [7.324, 5.99, 3.819], [7.284, 6.309, 6.851], [0.126, 0.794, 4.798], [2.115, 6.244, 3.2], [1.862, 10.672, 8.364], [8.187, 4.954, 0.439], [0.586, 9.284, 3.141], [10.642, 8.686, 8.002], [4.604, 3.413, 10.779], [10.883, 10.204, 10.574], [7.609, 8.013, 10.054], [7.851, 10.838, 10.683]], "Y": [[5.146, 3.77, 5.035], [0.203, 2.082, 7.724], [2.79, 8.785, 5.396], [6.267, 2.464, 2.072], [8.865, 0.711, 2.512], [6.204, 9.148, 1.833], [2.24, 8.564, 0.258], [1.571, 1.882, 10.842], [6.178, 0.486, 4.944], [4.783, 6.619, 9.221], [8.747, 3.042, 5.367], [9.869, 4.992, 8.633], [5.286, 5.947, 1.664], [4.578, 0.024, 10.652], [5.357, 9.48, 7.628], [2.854, 3.053, 2.635], [8.747, 11.021, 7.644], [6.868, 3.014, 8.452], [10.46, 6.196, 5.178], [9.949, 7.313, 1.343], [3.447, 3.175, 8.215], [8.679, 9.166, 4.731], [1.896, 6.906, 7.838], [1.73, 4.19, 5.547], [1.423, 5.132, 0.18]]}}, "run_times": ["melt and quench on the learned potential PET-MAD-S 1.6 (with VASP's single points, to correct its pressure), 6 runs (100 atoms): 7,467 to 12,871 s each on 4 vCPUs (AMD EPYC, Intel Xeon).", "r²SCAN+rVV10 relaxation in VASP, 6 runs (100 atoms): 465 to 2,343 s each on 16 vCPUs (AMD EPYC, Intel Xeon).", "r²SCAN response to a field in VASP, 4 runs (100 atoms): 1,299 to 4,365 s each on 16 vCPUs (AMD EPYC, Intel Xeon).", "r²SCAN+rVV10 force constants in VASP, 4 runs (100 atoms): 699 to 1,266 s each on 16 vCPUs (AMD EPYC).", "r²SCAN+rVV10 elastic constants in VASP, 6 runs (100 atoms): 940 to 3,352 s each on 16 vCPUs (AMD EPYC).", "HSE06 levels in VASP, 4 runs (100 atoms): 305 to 575 s each on 16 vCPUs (Intel Xeon).", "r²SCAN optical spectrum in VASP, 4 runs (100 atoms): 735 to 1,351 s each on 16 vCPUs (AMD EPYC, Intel Xeon)."]}